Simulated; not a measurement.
{"formula": "Pb", "space_group": "Fm-3m", "property": "sound speeds, the Debye temperature, and rough estimates of the thermal conductivity", "method": {"name": "Christoffel's equation for sound, starting from the crystal as relaxed in AM05", "program": "VASP 6.6.1", "run_in": "AM05", "by_quantity": ["Debye temperature, longitudinal speed of sound, transverse speed of sound: AM05, from the elastic constants"], "in_general": "The elastic constants, from strained cells in the ground state's own method, give the speeds and the Debye temperature. Cahill's model gives the conductivity of a glass, and Slack's formula a rough one for the crystal, with no scattering calculated and the anharmonicity guessed from Poisson's ratio. In our test on 51 measured crystals, with r²SCAN's elastic constants, Slack's was typically off by a factor of 2.6, either way. The ground state's own program gives the stresses. Our own scripts fit the elastic constants to them, and apply the published formulas."}, "structure": {"cell": {"a": 4.945}, "sites": [["Pb", "4a", 0, 0, 0]], "relaxed_in": "AM05", "starting_structure": "a measured one from the Crystallography Open Database"}, "values": {"longitudinal_sound_speed_of_a_polycrystal_in_km/s": 2.34, "shear_sound_speed_of_a_polycrystal_in_km/s": 1.06, "Debye_mean_of_the_sound_speeds_in_km/s": 1.17, "highest_sound_speed_in_any_direction_in_km/s": 2.52, "lowest_sound_speed_in_any_direction_in_km/s": 0.75, "acoustic_impedance_of_a_polycrystal_in_MRayl": 26.7, "Debye_temperature_from_the_elastic_constants_in_K": 112, "least_lattice_thermal_conductivity_at_300_K_by_Cahill's_model_in_W/(m_K)": 0.25, "lattice_thermal_conductivity_at_300_K_by_Slack's_formula_in_W/(m_K)": null}, "notes_on_the_results": {"notes": ["Sound, from the elastic constants by VASP's AM05: in a polycrystal 2.34 km/s lengthwise and 1.06 in shear, from a bulk modulus of 45.4 GPa, a shear modulus of 12.7 GPa and a density of 11.38 g/cm³. Its acoustic impedance is 26.7 MRayl.", "The three waves' speeds in km/s are 2.18, 1.33 and 1.33 along a. Over all directions they range from 0.75 to 2.52.", "Debye temperature: 112 K, from a mean speed of 1.17 km/s, which is over the single crystal's directions and weights the slowest waves most.", "Cahill's model gives 0.25 W/(m K) at 300 K for the conductivity that its lattice would have as a glass, which is roughly the least that it could have.", "In AM05 it is a metal, whose electrons carry and scatter heat, so Slack's estimate is left out."]}, "run_times": {"this_calculation": ["The learned potential PET-OMat, finite-difference Hessian to precondition DFT's relaxation, 2 runs (1 atom): 1 s each on 4 vCPUs (AMD EPYC).", "VASP, AM05 relaxation in a fixed cell for the elastic constants, 2 runs (1 atom, 23×23×23 k-mesh, 1 step): 28 to 39 s each on 16 vCPUs (AMD EPYC).", "Together these used 18 vCPU-minutes."]}}